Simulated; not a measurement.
{"formula": "V13Rh3", "space_group": "Amm2", "property": "orbital make-up of the electronic states", "method": {"name": "r²SCAN, with Löwdin's projections of the states", "program": "our DFT code", "known_error": "In our tests on 61 crystals, our DFT code and VASP agreed within 0.05 eV on a centre and 1 point on a share nine times in ten, but another choice of orbitals often changes a share by 10 to 60% of itself, and typically moves a centre by 0.1 eV, or by 0.3 for an early metal's d and 0.7 for a metal's p."}, "notes": ["Our DFT code projects the states on free atoms' orbitals, made orthogonal by Löwdin's method, and our own script averages over energy, so counts and shares are approximate.", "A shell's centre is the mean energy of the middle 80% of its filled states, over all its element's atoms, and its marks are the means around their 10% and 90% points. Its count includes its share of the bonds, so a formally empty shell has one too.", "Energies are from the Fermi level, and states are counted down to −12 eV, or −17 for V 3d. A shell may have gaps between its marks, so its centre is a mean and needn't be a level. Weight in a distant band can pull a mark far out, and the centre too.", "Densities of states are of both spins, and are converged to about 5%, except beside narrow peaks and in dips. Those at the Fermi level are averaged over about 0.1 eV, so beside a steep edge they take in its tail.", "The rest of the states lies in shells that aren't named, such as most elements' outer s, or in no orbital, as between the atoms. Most metals' empty p shells aren't projected on, so their neighbours' counts and shares take in part of that weight."], "structure": {"cell": {"a": 5.952, "b": 8.439, "c": 8.411}, "sites": [["V", "2a", 0, 0, 0], ["V", "2a", 0, 0, 0.495], ["V", "2b", 0.5, 0, 0.0014], ["V", "4c", 0.247, 0, 0.2422], ["V", "4d", 0, 0.2428, 0.2468], ["V", "4e", 0.5, 0.2486, 0.7449], ["V", "8f", 0.249, 0.2495, 0.9972], ["Rh", "2b", 0.5, 0, 0.4815], ["Rh", "4c", 0.2446, 0, 0.7518]], "relaxed_in": "r²SCAN", "starting_structure": "a calculated one from the Alexandria database"}, "values": {"filled_shells": {"V 3d": {"electrons_per_atom": 4.0, "centre_eV": -1.66, "lower_mark_eV": -3.8, "upper_mark_eV": -0.5}, "Rh 4d": {"electrons_per_atom": 8.2, "centre_eV": -3.69, "lower_mark_eV": -4.8, "upper_mark_eV": -1.7}}, "states_at_the_fermi_level_per_eV_per_atom": 0.67, "mean_states_per_eV_per_atom_in_ranges_from_the_fermi_level": {"−1.5 to 0 eV": 1.31, "−0.3 to 0 eV": 0.67, "0 to 0.3 eV": 0.84, "0 to 1.5 eV": 0.98}, "shares_at_the_fermi_level_percent": {"V 3d": 77, "Rh 4d": 10, "the rest": 13}, "states_at_the_fermi_level_per_eV_per_atom_of_its_element": {"V 3d": 0.63, "Rh 4d": 0.36}}, "ground_state": {"method": "r²SCAN", "program": "our DFT code", "energy_above_hull_meV_per_atom": 26, "magnetic_order": "none"}, "notes_on_the_results": {"notes": ["Within 1.5 eV of the Fermi level the density of states, per eV and atom and averaged over about 0.1 eV, is highest (1.68) at −0.80 eV. It stays above half of that from −1.88 to −0.28 eV, which reaches beyond those 1.5 eV. Within 1.5 eV of the Fermi level it is lowest (0.62) at −0.10 eV."]}, "run_times": {"this_property": ["Our DFT code, r²SCAN single point with density of states (16 atoms, 6×6×6 k-mesh, 11×11×11 k-mesh for the density of states): 90 s on 16 vCPUs (AMD EPYC)."]}}